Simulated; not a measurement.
{"title": "Selective deposition: binding and first reactions of Si₃H₈ [trisilane] on Si₀.₅Ge₀.₅(100)-(2×1), with one H on each dimer atom", "notation": "A star marks what is bound to the surface. SiH₃ is silyl.", "series": [{"series": "Selective deposition: Si₃H₈ [trisilane] on each surface", "what_changes": "the surface"}, {"series": "Selective deposition: each precursor on Si₀.₅Ge₀.₅(100)-(2×1), with one H on each dimer atom", "what_changes": "the precursor"}], "method": {"slab": "The slab was cut from the bulk crystal, with 7 atomic layers and an H-capped back. The lowest 2 layers and their H are held. For this record DFT relaxed all but the 32 held atoms of the slab's 80 (Ge₂₈Si₂₈H₂₄), in a periodic cell of 11.07 by 11.07 Å at 90° (1.22 nm²) that is 32.5 Å high.", "dft": "Plane-wave PAW DFT, with a cutoff of 510 eV (around which the plane waves fade out), a 2×2 mesh of k-points shifted from Γ by 0.5 and 0.5 of a step, Gaussian smearing of 0.01 eV and a dipole correction. Each gas is one molecule in a box, at the same cutoff. Structures were converged on r²SCAN+rVV10's own forces, to 0.03 eV/Å unless a doubt says otherwise, by our optimiser, in which a learned potential only chooses the next point. Each energy is then a single point with a search for lower electronic states, magnetic ones included. The values in HSE06-D3(BJ), optB88-vdW, rev-vdW-DF2 and ωB97M-V are such single points on r²SCAN+rVV10's structures, and not those methods' own minima or saddles.", "search_for_poses": "Poses of the whole molecule were proposed by the learned potential PET-MAD-S 1.6.0 and another learned potential, from 240 starts and by brief heating. DFT relaxed 6 of the lowest. The bound state is the lowest that stayed whole, of those and of the reactions' own starts, and a lower one may exist.", "search_for_reactions": "The sorts of reaction were chosen by rule, from the molecule's groups and the face's sites. Each was searched with the potential PET-MAD (PET-MAD-S 1.6, learned from r²SCAN without spin), with D3(BJ) added, from many docked starts at a few sites of each kind and from the lowest poses, by climbing from half-made bonds and by driving them. A second search with a learned potential proposed further paths. DFT followed the likeliest paths of the likeliest sorts, going by their tops and by how firmly their products are held. A product is its own path's, and a lower one may lie at another site. A saddle has a negative curvature in DFT, and was followed down on both sides. No barrier was searched for between the gas, the bound state and a path's own start. A lower path, or another reaction altogether, may exist.", "warnings": "The optimiser's points go through the program's interface for dynamics, which can warn of a trajectory's energy whenever the search jumps to an unrelated structure. A real change of electronic state at a given structure shows against its single point, and is then listed as a doubt.", "states": "All of these are r²SCAN+rVV10's, unless a key names another method. An atom's number is its place in the cell, and a bonded neighbour is any atom within about 1.3 times the sum of the covalent radii, which at a saddle can be a mere contact. Energies count from the surface before the step, with any arriving gas far away. An imaginary wavenumber is from DFT's curvature along a direction that the optimiser's model gave, so its size is a lower limit. Bader's charges are left out where their basins were doubtful, and on a slab with covalent bonds between like atoms, where their signs can mislead. Löwdin's are on another scale, and are too positive by the electrons that their orbitals miss, as their mean shows. A slab's gap and edges are those of the whole thin slab at its k-points, surface states and underside included, so they aren't the material's own. Those points omit Γ, so they can overstate even the slab's gap, and serve only to compare states. Where a molecule has no bound empty level, its LUMO is a state of its box. The dipole is the whole cell's, and is positive where its positive end is on top. Lists of vibrations hold the other atoms still, and so can give a smaller imaginary one. Positions are those of the molecule and the atoms that hold it, with the vacuum along +z."}, "known_errors": ["This method's transition states missed our check against measurements: r²SCAN+rVV10 put 18 of 19, mostly of small molecules on silicon and metals, lower against the gas than experiments do, and was off by 0.38 eV on average (76% of their mean size, or 3.7 decades in a rate at 250 °C), and rev-vdW-DF2 by 0.30 eV (59%). A second check judged r²SCAN+rVV10's mean errors by pass marks that we fixed beforehand. Its measurements are mostly of small molecules, and its desorptions mostly of weakly bound ones, near 200 K. The 55 free-energy barriers to desorption from metals were 22% off, mostly too high, which passes, but is no better than guessing one value for all (rev-vdW-DF2 was 30% off, mostly too low, and misses). Without Au and Ag r²SCAN+rVV10's error is 32%, which would miss. The 31 on bare oxides and graphite were 18% off, which passes (rev-vdW-DF2 was 29% off, and misses). The 20 prefactors of desorption were 1.5 decades off, mostly too high, which only just passes, but is no better than guessing one value for all. The 16 free-energy barriers to a first reaction on metals were 26% off, mostly too low, which misses (rev-vdW-DF2 was 26% off, mostly too low, and misses). The 14 free-energy barriers to a layer's decomposition on metals were 51% off, mostly too high, which misses, and is no better than guessing one value for all (rev-vdW-DF2 was 50% off, and misses). The worst was four times too high, in a perfect layer that left its fragments no free site, and 3 more layers gave no value. The 10 chances that a precursor reacts at a collision were 4.2 decades off, too high in 8, which misses, and is no better than guessing one value for all (rev-vdW-DF2 was 4.0 decades off, too high in 8, and misses). About half of those references are our estimates from the dose that saturates a face, whereas the calculation is for its best site. The 12 chances that H₂ or CH₄ reacts at a collision with a metal were 1.6 decades off, too high in 12, which passes (rev-vdW-DF2 was 1.0 decades off, too high in 10, and passes). The 43 full layers' densities were 27% off, which misses. On metals the outcome was right for 42 of 43 molecules that react on heating, and 18 of 27 that leave whole, which misses. Another 5 of its slowest cases hadn't ended. No rate was checked for a precursor of Mo, Ru or Hf, on a native oxide, or for any precursor on a layer.", "In r²SCAN+rVV10, 39 bound states moved by 0.02 eV on average (1% of the binding), and by 0.2 eV at most. The tops of 34 fastest reactions moved by 0.11 eV (11% of the barrier): four were lower by 0.1 to 0.5 eV, and three were higher, the worst by 0.8 and 1.2 eV. Once a slower reaction's top fell by 0.5 eV, which made it the fastest. Both searches share their potentials and their rules for sites, so they can miss the same path.", "Outside the rates, energies are electronic ones, extrapolated to no smearing, with no zero-point, thermal or entropy terms and no spin–orbit coupling. They hold for this slab and coverage, and the slab's size wasn't varied for this case.", "The face is one ideal slab, without steps, defects or impurities other than any that its description names, and it carries one such molecule in each cell.", "These are calculated steps on ideal slabs, and no forecast of whether or where a film grows, even where the methods agree. A rule that we built on such steps called 22 of 50 published cases of selective deposition rightly (44%), where always saying “no selectivity” gets 25.", "Our H-terminated SiGe(100) is taken to keep all its H, but a dimer's loss of H₂ costs only 1.7 eV on average in r²SCAN+rVV10. So a hot face has some bare dimers, whose reactions are left out, and can outweigh those that are given."], "doubts": ["The alloy is one random arrangement, with each layer half Ge and every dimer Si–Ge, whereas Ge gathers at a real face."], "binding": {"value": {"quantity": "adsorption energy, which is negative where it binds. With its sign turned it's the barrier to desorption, if none lies in the way of adsorption", "eV": {"r²SCAN+rVV10": -0.45, "HSE06-D3(BJ)": -0.69, "optB88-vdW": -0.59, "rev-vdW-DF2": -0.45, "ωB97M-V": -0.63}, "agreement": "The slab's 5 methods with dispersion agree on the sign, and span 0.24 eV, or 53% of r²SCAN+rVV10's value."}, "relaxed_poses_above_the_lowest_in_r²SCAN+rVV10_eV": "0.00, 0.00, 0.00, 0.00, 0.01, 0.01. These are the relaxations' own energies, before any search for a lower magnetic state.", "held_by": "no bond or hydrogen bond, going by distances", "shortest_distances_Å": {"its Si to the face's H": 2.74}, "states": {"the surface alone": {"bonded_neighbours_Å": {"H77": "Si53 1.49", "H80": "Ge56 1.54"}, "loewdin_charges_e": {"H77": -0.05, "H80": -0.01, "mean of all atoms": 0.03}, "gap_eV": {"r²SCAN+rVV10": 1.68, "HSE06-D3(BJ)": 2.07}, "band_edges_from_the_vacuum_eV": {"r²SCAN+rVV10": {"highest_filled": -5.06, "lowest_empty": -3.38}, "HSE06-D3(BJ)": {"highest_filled": -5.27, "lowest_empty": -3.2}}, "dipole_e_Å": 0.01}, "the free molecule": {"bonded_neighbours_Å": {"Si81": "H82 1.49, H83 1.49, Si84 2.34, Si88 2.34", "Si88": "H89 1.48, H90 1.48, H91 1.48, Si81 2.34"}, "loewdin_charges_e": {"Si81": 0.24, "Si88": 0.4, "mean of all atoms": 0.05}, "homo_lumo_gap_eV": {"r²SCAN+rVV10": 6.35, "HSE06-D3(BJ)": 6.89}}, "the bound molecule": {"bonded_neighbours_Å": {"H77": "Si53 1.49", "H80": "Ge56 1.54", "Si81": "H83 1.49, H82 1.49, Si84 2.34, Si88 2.35", "Si88": "H90 1.49, H89 1.49, H91 1.49, Si81 2.35"}, "loewdin_charges_e": {"H77": -0.07, "H80": -0.05, "Si81": 0.21, "Si88": 0.38, "mean of all atoms": 0.03}, "gap_eV": {"r²SCAN+rVV10": 1.67, "HSE06-D3(BJ)": 2.07}, "dipole_e_Å": -0.02}}, "vibrations": {"method": "r²SCAN+rVV10, harmonic, with imaginary wavenumbers written as negative", "moving_atoms": "H8Si3", "zero_point_energy_less_the_reactants_eV": 0.03, "wavenumbers_per_cm": [2213, 2209, 2205, 2201, 2197, 2187, 2182, 2165, 943, 942, 936, 932, 916, 873, 863, 700, 696, 572, 556, 475, 460, 446, 386, 353, 235, 164, 120, 95, 70, 65, 49, 36, 28]}, "positions_Å": "Si53 10.50 6.08 15.12; Ge56 14.34 2.15 15.12; H77 10.82 5.72 16.54; H80 13.93 2.45 16.57; Si81 13.42 4.97 17.80; H82 13.71 5.36 16.39; H83 12.96 6.21 18.50; Si84 15.36 4.20 18.85; H85 16.06 3.19 18.01; H86 16.30 5.32 19.12; H87 15.00 3.56 20.14; Si88 11.70 3.37 17.86; H89 10.52 3.90 18.59; H90 12.16 2.14 18.55; H91 11.26 2.99 16.48"}, "reactions": [{"sort": "exchange of its H with the face's Ge–H", "equation": "Ge–H* + Si₃H₈ → Ge–SiH(SiH₃)₂* + H₂", "reacting_bonds": {"where_the_path's_search_began": "at a GeH bonded to two Ge and one Si, with that group's own hydrogen", "bonds_to_form": ["H76–H82", "Si81–Ge52"], "bonds_to_break": ["Ge52–H76", "Si81–H82"]}, "outcome": "One saddle was found on the path.", "values": [{"quantity": "barrier, from the bound molecule to the highest saddle", "eV": {"r²SCAN+rVV10": 1.91, "HSE06-D3(BJ)": 1.86, "optB88-vdW": 1.7, "rev-vdW-DF2": 1.64, "ωB97M-V": 2.22}, "agreement": "The slab's 5 methods with dispersion span 0.58 eV, or 30% of r²SCAN+rVV10's value."}, {"quantity": "energy of the highest saddle, from the reactants apart", "eV": {"r²SCAN+rVV10": 1.46, "HSE06-D3(BJ)": 1.17, "optB88-vdW": 1.1, "rev-vdW-DF2": 1.19, "ωB97M-V": 1.59}, "agreement": "The slab's 5 methods with dispersion agree on the sign, and span 0.49 eV, or 34% of r²SCAN+rVV10's value."}, {"quantity": "reaction energy with all the products on the surface, from the reactants apart", "eV": {"r²SCAN+rVV10": -0.66, "HSE06-D3(BJ)": -0.92, "optB88-vdW": -0.85, "rev-vdW-DF2": -0.72, "ωB97M-V": -0.72}, "agreement": "The slab's 5 methods with dispersion agree on the sign, and span 0.26 eV, or 39% of r²SCAN+rVV10's value."}, {"quantity": "reaction energy with the by-product in the gas, from the reactants apart", "eV": {"r²SCAN+rVV10": -0.6, "HSE06-D3(BJ)": -0.83, "optB88-vdW": -0.76, "rev-vdW-DF2": -0.66, "ωB97M-V": -0.62}, "agreement": "The slab's 5 methods with dispersion agree on the sign, and span 0.23 eV, or 38% of r²SCAN+rVV10's value."}, {"quantity": "desorption energy of the by-product, which includes the surface's relaxation afterwards, with no barrier searched for", "eV": {"r²SCAN+rVV10": 0.06, "HSE06-D3(BJ)": 0.09, "optB88-vdW": 0.09, "rev-vdW-DF2": 0.06, "ωB97M-V": 0.1}, "agreement": "The slab's 5 methods with dispersion agree on the sign, and span 0.04 eV, about a value near zero."}], "notes": ["Where two minima follow each other on the path, the saddle between them wasn't located. They can differ in conformation or in bonding."], "states": [{"state": "the path's start", "is": "a minimum", "energy_eV": -0.44, "lengths_Å": {"H76–H82": 2.76, "Si81–Ge52": 4.08, "Ge52–H76": 1.54, "Si81–H82": 1.49}, "bonded_neighbours_Å": {"Ge52": "H76 1.54, Ge44 2.44, Ge45 2.45, Si49 2.44", "H76": "Ge52 1.54", "Si81": "H82 1.49, H83 1.49, Si88 2.34, Si84 2.35", "H82": "Si81 1.49"}, "loewdin_charges_e": {"Ge52": 0.08, "H76": -0.04, "Si81": 0.22, "H82": -0.05, "mean of all atoms": 0.03}, "gap_eV": {"r²SCAN+rVV10": 1.67, "HSE06-D3(BJ)": 2.06}, "dipole_e_Å": -0.02}, {"state": "the saddle", "is": "a saddle", "energy_eV": 1.46, "lengths_Å": {"H76–H82": 0.8, "Si81–Ge52": 3.76, "Ge52–H76": 2.35, "Si81–H82": 2.09}, "angles_deg": {"Ge52–H76–H82": 167, "Si81–H82–H76": 99, "H76–Ge52–Si81": 37, "H82–Si81–Ge52": 57}, "imaginary_wavenumber_per_cm": 274, "bonded_neighbours_Å": {"Ge52": "Si49 2.50, Ge44 2.50, Ge45 2.51", "H76": "H82 0.80", "Si81": "H83 1.48, H79 1.69, Si84 2.34, Si88 2.35", "H82": "H76 0.80"}, "loewdin_charges_e": {"Ge52": -0.23, "H76": 0.08, "Si81": 0.34, "H82": -0.01, "mean of all atoms": 0.03}, "gap_eV": {"r²SCAN+rVV10": 1.28, "HSE06-D3(BJ)": 1.64}, "dipole_e_Å": 0.35, "other_bonds_since_the_reactants": "H79–Si81 formed"}, {"state": "intermediate 1", "is": "a minimum", "energy_eV": 1.35, "lengths_Å": {"H76–H82": 0.75, "Si81–Ge52": 3.92, "Ge52–H76": 3.22, "Si81–H82": 3.06}, "other_bonds_since_the_reactants": "H79–Si81 formed"}, {"state": "the path's end", "is": "a minimum", "energy_eV": -0.66, "lengths_Å": {"H76–H82": 0.74, "Si81–Ge52": 2.39, "Ge52–H76": 5.5, "Si81–H82": 5.95}, "bonded_neighbours_Å": {"Ge52": "Si81 2.39, Si49 2.46, Ge44 2.45, Ge45 2.45", "H76": "H82 0.74", "Si81": "H83 1.49, Si88 2.33, Si84 2.34, Ge52 2.39", "H82": "H76 0.74"}, "loewdin_charges_e": {"Ge52": -0.04, "H76": 0.03, "Si81": 0.12, "H82": 0.03, "mean of all atoms": 0.03}, "gap_eV": {"r²SCAN+rVV10": 1.67, "HSE06-D3(BJ)": 2.07}, "dipole_e_Å": 0.03}, {"state": "the surface after the step", "is": "a minimum", "lengths_Å": {"Si81–Ge52": 2.39}, "bonded_neighbours_Å": {"Ge52": "Si81 2.39, Si49 2.46, Ge44 2.45, Ge45 2.45", "Si81": "H83 1.49, Si88 2.33, Si84 2.34, Ge52 2.39"}, "loewdin_charges_e": {"Ge52": -0.04, "Si81": 0.12, "mean of all atoms": 0.03}, "gap_eV": {"r²SCAN+rVV10": 1.67, "HSE06-D3(BJ)": 2.07}, "band_edges_from_the_vacuum_eV": {"r²SCAN+rVV10": {"highest_filled": -5.04, "lowest_empty": -3.37}, "HSE06-D3(BJ)": {"highest_filled": -5.25, "lowest_empty": -3.19}}, "dipole_e_Å": 0.03}, {"state": "the leaving gas", "is": "a molecule of H₂", "lengths_Å": {"H76–H82": 0.74}, "bonded_neighbours_Å": {"H76": "H82 0.74", "H82": "H76 0.74"}, "loewdin_charges_e": {"H76": 0.04, "H82": 0.04, "mean of all atoms": 0.04}, "homo_lumo_gap_eV": {"r²SCAN+rVV10": 10.91, "HSE06-D3(BJ)": 11.49}}], "vibrations_at_its_top": {"method": "r²SCAN+rVV10, harmonic, with imaginary wavenumbers written as negative", "moving_atoms": "H10Si3", "zero_point_energy_less_the_reactants_eV": -0.0, "wavenumbers_per_cm": [3307, 2246, 2237, 2232, 2227, 2219, 2206, 2196, 1582, 1048, 937, 927, 924, 903, 879, 861, 844, 800, 738, 658, 630, 546, 527, 497, 492, 480, 440, 388, 364, 237, 173, 156, 122, 86, 83, 69, 52, 45, -274]}, "positions_Å": {"the saddle": "Ge44 6.87 1.53 14.00; Ge45 9.55 4.17 13.90; Si49 6.11 5.02 15.15; Ge52 7.85 3.27 15.51; H76 9.21 3.16 17.42; H79 11.34 -0.07 16.42; Si81 10.61 1.28 17.11; H82 9.78 3.00 17.97; H83 10.76 2.19 15.95; Si84 8.57 0.23 17.53; H85 7.67 1.14 18.27; H86 7.96 -0.25 16.27; H87 8.92 -0.95 18.38; Si88 12.21 1.46 18.82; H89 11.55 1.07 20.09; H90 12.68 2.87 18.92; H91 13.36 0.56 18.57", "the surface after the step": "Ge44 6.83 1.44 13.93; Ge45 9.63 4.24 13.82; Si49 6.08 5.06 15.12; Ge52 7.80 3.31 15.18; Si81 8.75 2.77 17.31; H83 10.23 2.90 17.14; Si84 8.27 0.55 17.87; H85 6.94 0.45 18.52; H86 8.25 -0.28 16.63; H87 9.30 0.00 18.79; Si88 8.00 4.30 18.90; H89 6.54 4.14 19.07; H90 8.28 5.68 18.45; H91 8.66 4.08 20.22"}}, {"sort": "exchange of its SiH₃ with the face's Ge–H", "equation": "Ge–H* + Si₃H₈ → Ge–SiH₂(SiH₃)* + SiH₄", "reacting_bonds": {"where_the_path's_search_began": "at a GeH bonded to one Ge and two Si, with that group's own hydrogen", "bonds_to_form": ["H80–Si84", "Si81–Ge56"], "bonds_to_break": ["Ge56–H80", "Si81–Si84"]}, "outcome": "One saddle was found on the path.", "values": [{"quantity": "barrier, from the bound molecule to the highest saddle", "eV": {"r²SCAN+rVV10": 2.04, "HSE06-D3(BJ)": 2.0, "optB88-vdW": 1.88, "rev-vdW-DF2": 1.82, "ωB97M-V": 2.34}, "agreement": "The slab's 5 methods with dispersion span 0.52 eV, or 25% of r²SCAN+rVV10's value."}, {"quantity": "energy of the highest saddle, from the reactants apart", "eV": {"r²SCAN+rVV10": 1.59, "HSE06-D3(BJ)": 1.31, "optB88-vdW": 1.28, "rev-vdW-DF2": 1.37, "ωB97M-V": 1.72}, "agreement": "The slab's 5 methods with dispersion agree on the sign, and span 0.44 eV, or 28% of r²SCAN+rVV10's value."}, {"quantity": "reaction energy with all the products on the surface, from the reactants apart", "eV": {"r²SCAN+rVV10": -0.65, "HSE06-D3(BJ)": -0.9, "optB88-vdW": -0.86, "rev-vdW-DF2": -0.71, "ωB97M-V": -0.81}, "agreement": "The slab's 5 methods with dispersion agree on the sign, and span 0.25 eV, or 38% of r²SCAN+rVV10's value."}, {"quantity": "reaction energy with the by-product in the gas, from the reactants apart", "eV": {"r²SCAN+rVV10": -0.52, "HSE06-D3(BJ)": -0.68, "optB88-vdW": -0.64, "rev-vdW-DF2": -0.55, "ωB97M-V": -0.63}, "agreement": "The slab's 5 methods with dispersion agree on the sign, and span 0.16 eV, or 31% of r²SCAN+rVV10's value."}, {"quantity": "desorption energy of the by-product, which includes the surface's relaxation afterwards, with no barrier searched for", "eV": {"r²SCAN+rVV10": 0.14, "HSE06-D3(BJ)": 0.23, "optB88-vdW": 0.22, "rev-vdW-DF2": 0.16, "ωB97M-V": 0.18}, "agreement": "The slab's 5 methods with dispersion agree on the sign, and span 0.09 eV, or 64% of r²SCAN+rVV10's value."}], "notes": ["Where two minima follow each other on the path, the saddle between them wasn't located. They can differ in conformation or in bonding."], "states": [{"state": "the saddle", "is": "a saddle", "energy_eV": 1.59, "lengths_Å": {"H80–Si84": 1.62, "Si81–Ge56": 3.48, "Ge56–H80": 2.3, "Si81–Si84": 2.75}, "angles_deg": {"Ge56–H80–Si84": 146, "Si81–Si84–H80": 43, "H80–Ge56–Si81": 31, "Si84–Si81–Ge56": 73}, "imaginary_wavenumber_per_cm": 448, "bonded_neighbours_Å": {"Ge56": "Si48 2.45, Si51 2.49, Ge41 2.49", "H80": "Si84 1.62, Si81 1.90", "Si81": "H83 1.47, H82 1.49, H80 1.90, Si88 2.33, Si84 2.75", "Si84": "H85 1.48, H87 1.48, H86 1.48, H80 1.62, Si81 2.75"}, "loewdin_charges_e": {"Ge56": -0.28, "H80": -0.02, "Si81": 0.46, "Si84": 0.56, "mean of all atoms": 0.03}, "gap_eV": {"r²SCAN+rVV10": 1.51, "HSE06-D3(BJ)": 1.88}, "dipole_e_Å": 0.46}, {"state": "the path's end", "is": "a minimum", "energy_eV": -0.65, "lengths_Å": {"H80–Si84": 1.48, "Si81–Ge56": 2.39, "Ge56–H80": 4.31, "Si81–Si84": 4.66}, "bonded_neighbours_Å": {"Ge56": "Si81 2.39, Si48 2.41, Si51 2.45, Ge41 2.45", "H80": "Si84 1.48", "Si81": "H82 1.49, H83 1.49, Si88 2.34, Ge56 2.39", "Si84": "H80 1.48, H87 1.48, H85 1.48, H86 1.48"}, "loewdin_charges_e": {"Ge56": -0.07, "H80": -0.09, "Si81": 0.28, "Si84": 0.54, "mean of all atoms": 0.03}, "gap_eV": {"r²SCAN+rVV10": 1.67, "HSE06-D3(BJ)": 2.06}, "dipole_e_Å": 0.02}, {"state": "the surface after the step", "is": "a minimum", "lengths_Å": {"Si81–Ge56": 2.39}, "bonded_neighbours_Å": {"Ge56": "Si81 2.39, Si48 2.41, Si51 2.45, Ge41 2.45", "Si81": "H82 1.49, H83 1.49, Si88 2.34, Ge56 2.39"}, "loewdin_charges_e": {"Ge56": -0.07, "Si81": 0.28, "mean of all atoms": 0.03}, "gap_eV": {"r²SCAN+rVV10": 1.67, "HSE06-D3(BJ)": 2.07}, "band_edges_from_the_vacuum_eV": {"r²SCAN+rVV10": {"highest_filled": -5.03, "lowest_empty": -3.36}, "HSE06-D3(BJ)": {"highest_filled": -5.24, "lowest_empty": -3.18}}, "dipole_e_Å": 0.04}]}, {"sort": "scission of its Si–H bond", "equation": "Si₃H₈ → SiH(SiH₃)₂* + H*, opening one of the face's Si–Ge bonds", "reacting_bonds": {"where_the_path's_search_began": "with the molecule's Si brought to a GeH bonded to three Si, and its H to a SiH bonded to three Ge, across the bond between those", "bonds_to_form": ["Si81–Ge50", "H83–Si53"], "bonds_to_break": ["Si81–H83", "Ge50–Si53"]}, "outcome": "One saddle was found on the path.", "values": [{"quantity": "barrier, from the bound molecule to the highest saddle", "eV": {"r²SCAN+rVV10": 2.06, "HSE06-D3(BJ)": 2.1, "optB88-vdW": 1.88, "rev-vdW-DF2": 1.87, "ωB97M-V": 2.23}, "agreement": "The slab's 5 methods with dispersion span 0.36 eV, or 17% of r²SCAN+rVV10's value."}, {"quantity": "energy of the highest saddle, from the reactants apart", "eV": {"r²SCAN+rVV10": 1.61, "HSE06-D3(BJ)": 1.41, "optB88-vdW": 1.29, "rev-vdW-DF2": 1.42, "ωB97M-V": 1.6}, "agreement": "The slab's 5 methods with dispersion agree on the sign, and span 0.32 eV, or 20% of r²SCAN+rVV10's value."}, {"quantity": "reaction energy with all the products on the surface, from the reactants apart", "eV": {"r²SCAN+rVV10": -0.44, "HSE06-D3(BJ)": -0.68, "optB88-vdW": -0.59, "rev-vdW-DF2": -0.43, "ωB97M-V": -0.57}, "agreement": "The slab's 5 methods with dispersion agree on the sign, and span 0.25 eV, or 57% of r²SCAN+rVV10's value."}], "states": [{"state": "the saddle", "is": "a saddle", "energy_eV": 1.61, "lengths_Å": {"Si81–Ge50": 3.58, "H83–Si53": 1.7, "Si81–H83": 1.56, "Ge50–Si53": 3.36}, "angles_deg": {"H83–Si81–Ge50": 60, "Si53–Ge50–Si81": 49, "Si81–H83–Si53": 126, "Ge50–Si53–H83": 67}, "imaginary_wavenumber_per_cm": 108, "bonded_neighbours_Å": {"Ge50": "H74 1.57, Si47 2.41, Si42 2.41", "Si53": "H77 1.51, H83 1.70, Ge46 2.36, Ge45 2.37, Si81 2.91", "Si81": "H82 1.48, H83 1.56, Si84 2.35, Si88 2.35, Si53 2.91", "H83": "Si81 1.56, Si53 1.70"}, "loewdin_charges_e": {"Ge50": -0.29, "Si53": 0.38, "Si81": 0.35, "H83": -0.05, "mean of all atoms": 0.03}, "gap_eV": {"r²SCAN+rVV10": 1.28, "HSE06-D3(BJ)": 1.69}, "dipole_e_Å": 0.43}, {"state": "the path's end", "is": "a minimum", "energy_eV": -0.44, "lengths_Å": {"Si81–Ge50": 2.38, "H83–Si53": 1.49, "Si81–H83": 3.08, "Ge50–Si53": 4.13}, "bonded_neighbours_Å": {"Ge50": "H74 1.56, Si81 2.38, Si47 2.40, Si42 2.41", "Si53": "H77 1.49, H83 1.49, Ge46 2.37, Ge45 2.37", "Si81": "H82 1.49, Si88 2.34, Si84 2.34, Ge50 2.38", "H83": "Si53 1.49"}, "loewdin_charges_e": {"Ge50": 0.0, "Si53": 0.32, "Si81": 0.12, "H83": -0.09, "mean of all atoms": 0.03}, "gap_eV": {"r²SCAN+rVV10": 1.72, "HSE06-D3(BJ)": 2.12}, "dipole_e_Å": 0.01}]}, {"sort": "a swap of its SiH₃ for the hydrogen of the face's Ge–H", "equation": "Ge–H* + Si₃H₈ → Ge–SiH₃* + SiH₃(SiH₃)", "reacting_bonds": {"where_the_path's_search_began": "at a GeH bonded to two Ge and one Si", "bonds_to_form": ["Ge52–Si84", "Si81–H76"], "bonds_to_break": ["Ge52–H76"], "bonds_free_to_break_or_stay": ["Si81–Si84"]}, "outcome": "One saddle was found on the path.", "values": [{"quantity": "barrier, from the bound molecule to the highest saddle", "eV": {"r²SCAN+rVV10": 2.12, "HSE06-D3(BJ)": 2.15, "optB88-vdW": 2.14, "rev-vdW-DF2": 2.05, "ωB97M-V": 2.53}, "agreement": "The slab's 5 methods with dispersion span 0.48 eV, or 23% of r²SCAN+rVV10's value."}, {"quantity": "energy of the highest saddle, from the reactants apart", "eV": {"r²SCAN+rVV10": 1.67, "HSE06-D3(BJ)": 1.46, "optB88-vdW": 1.55, "rev-vdW-DF2": 1.6, "ωB97M-V": 1.9}, "agreement": "The slab's 5 methods with dispersion agree on the sign, and span 0.44 eV, or 26% of r²SCAN+rVV10's value."}, {"quantity": "reaction energy with all the products on the surface, from the reactants apart", "eV": {"r²SCAN+rVV10": -0.57, "HSE06-D3(BJ)": -0.8, "optB88-vdW": -0.75, "rev-vdW-DF2": -0.59, "ωB97M-V": -0.74}, "agreement": "The slab's 5 methods with dispersion agree on the sign, and span 0.23 eV, or 40% of r²SCAN+rVV10's value."}, {"quantity": "reaction energy with the by-product in the gas, from the reactants apart", "eV": {"r²SCAN+rVV10": -0.35, "HSE06-D3(BJ)": -0.43, "optB88-vdW": -0.43, "rev-vdW-DF2": -0.38, "ωB97M-V": -0.41}, "agreement": "The slab's 5 methods with dispersion agree on the sign, and span 0.08 eV, or 23% of r²SCAN+rVV10's value."}, {"quantity": "desorption energy of the by-product, which includes the surface's relaxation afterwards, with no barrier searched for", "eV": {"r²SCAN+rVV10": 0.22, "HSE06-D3(BJ)": 0.37, "optB88-vdW": 0.32, "rev-vdW-DF2": 0.21, "ωB97M-V": 0.33}, "agreement": "The slab's 5 methods with dispersion agree on the sign, and span 0.16 eV, or 73% of r²SCAN+rVV10's value."}], "states": [{"state": "the saddle", "is": "a saddle", "energy_eV": 1.67, "lengths_Å": {"Ge52–Si84": 2.59, "Si81–H76": 1.78, "Ge52–H76": 1.95, "Si81–Si84": 2.51}, "angles_deg": {"H76–Ge52–Si84": 45, "Si81–Si84–Ge52": 93, "Ge52–H76–Si81": 171, "Si84–Si81–H76": 47}, "imaginary_wavenumber_per_cm": 697, "bonded_neighbours_Å": {"Ge52": "H76 1.95, Ge44 2.46, Ge45 2.48, Si49 2.46, Si84 2.59", "H76": "Si81 1.78, Si84 1.84, Ge52 1.95", "Si81": "H82 1.49, H83 1.50, H76 1.78, Si88 2.34, Si84 2.51", "Si84": "H86 1.50, H87 1.50, H85 1.50, H76 1.84, Si81 2.51, Ge52 2.59"}, "loewdin_charges_e": {"Ge52": 0.02, "H76": -0.03, "Si81": 0.32, "Si84": 0.41, "mean of all atoms": 0.03}, "gap_eV": {"r²SCAN+rVV10": 1.67, "HSE06-D3(BJ)": 2.06}, "dipole_e_Å": -0.02}, {"state": "the path's end", "is": "a minimum", "energy_eV": -0.57, "lengths_Å": {"Ge52–Si84": 2.38, "Si81–H76": 1.49, "Ge52–H76": 3.55, "Si81–Si84": 4.01}, "bonded_neighbours_Å": {"Ge52": "Si84 2.38, Si49 2.45, Ge44 2.45, Ge45 2.46", "H76": "Si81 1.49", "Si81": "H83 1.49, H82 1.49, H76 1.49, Si88 2.35", "Si84": "H85 1.48, H86 1.48, H87 1.49, Ge52 2.38"}, "loewdin_charges_e": {"Ge52": -0.05, "H76": -0.09, "Si81": 0.38, "Si84": 0.45, "mean of all atoms": 0.03}, "gap_eV": {"r²SCAN+rVV10": 1.68, "HSE06-D3(BJ)": 2.07}, "dipole_e_Å": -0.01}, {"state": "the surface after the step", "is": "a minimum", "lengths_Å": {"Ge52–Si84": 2.37}, "bonded_neighbours_Å": {"Ge52": "Si84 2.37, Si49 2.45, Ge44 2.45, Ge45 2.45", "Si84": "H86 1.48, H87 1.49, H85 1.49, Ge52 2.37"}, "loewdin_charges_e": {"Ge52": -0.05, "Si84": 0.44, "mean of all atoms": 0.03}, "gap_eV": {"r²SCAN+rVV10": 1.68, "HSE06-D3(BJ)": 2.08}, "band_edges_from_the_vacuum_eV": {"r²SCAN+rVV10": {"highest_filled": -5.06, "lowest_empty": -3.37}, "HSE06-D3(BJ)": {"highest_filled": -5.27, "lowest_empty": -3.19}}, "dipole_e_Å": 0.02}]}, {"sort": "exchange of its H with the face's Si–H", "equation": "Si–H* + Si₃H₈ → Si–SiH(SiH₃)₂* + H₂", "reacting_bonds": {"where_the_path's_search_began": "at a SiH bonded to three Ge, with that group's own hydrogen", "bonds_to_form": ["H77–H83", "Si81–Si53"], "bonds_to_break": ["Si53–H77", "Si81–H83"]}, "outcome": "One saddle was found on the path.", "values": [{"quantity": "barrier, from the bound molecule to the highest saddle", "eV": {"r²SCAN+rVV10": 2.18, "HSE06-D3(BJ)": 2.11, "optB88-vdW": 1.95, "rev-vdW-DF2": 1.9, "ωB97M-V": 2.49}, "agreement": "The slab's 5 methods with dispersion span 0.59 eV, or 27% of r²SCAN+rVV10's value."}, {"quantity": "energy of the highest saddle, from the reactants apart", "eV": {"r²SCAN+rVV10": 1.73, "HSE06-D3(BJ)": 1.42, "optB88-vdW": 1.36, "rev-vdW-DF2": 1.45, "ωB97M-V": 1.87}, "agreement": "The slab's 5 methods with dispersion agree on the sign, and span 0.51 eV, or 29% of r²SCAN+rVV10's value."}, {"quantity": "reaction energy with all the products on the surface, from the reactants apart", "eV": {"r²SCAN+rVV10": -0.54, "HSE06-D3(BJ)": -0.82, "optB88-vdW": -0.71, "rev-vdW-DF2": -0.59, "ωB97M-V": -0.58}, "agreement": "The slab's 5 methods with dispersion agree on the sign, and span 0.28 eV, or 52% of r²SCAN+rVV10's value."}, {"quantity": "reaction energy with the by-product in the gas, from the reactants apart", "eV": {"r²SCAN+rVV10": -0.49, "HSE06-D3(BJ)": -0.73, "optB88-vdW": -0.62, "rev-vdW-DF2": -0.53, "ωB97M-V": -0.48}, "agreement": "The slab's 5 methods with dispersion agree on the sign, and span 0.25 eV, or 51% of r²SCAN+rVV10's value."}, {"quantity": "desorption energy of the by-product, which includes the surface's relaxation afterwards, with no barrier searched for", "eV": {"r²SCAN+rVV10": 0.05, "HSE06-D3(BJ)": 0.09, "optB88-vdW": 0.09, "rev-vdW-DF2": 0.06, "ωB97M-V": 0.1}, "agreement": "The slab's 5 methods with dispersion agree on the sign, and span 0.05 eV, about a value near zero."}], "notes": ["Where two minima follow each other on the path, the saddle between them wasn't located. They can differ in conformation or in bonding."], "states": [{"state": "the saddle", "is": "a saddle", "energy_eV": 1.73, "lengths_Å": {"H77–H83": 0.8, "Si81–Si53": 3.8, "Si53–H77": 2.36, "Si81–H83": 2.14}, "angles_deg": {"Si53–H77–H83": 166, "Si81–H83–H77": 100, "H77–Si53–Si81": 38, "H83–Si81–Si53": 56}, "imaginary_wavenumber_per_cm": 264, "bonded_neighbours_Å": {"Si53": "Ge46 2.42, Ge45 2.44, Ge50 2.48", "H77": "H83 0.80", "Si81": "H82 1.48, H80 1.66, Si84 2.34, Si88 2.35", "H83": "H77 0.80"}, "loewdin_charges_e": {"Si53": -0.14, "H77": 0.07, "Si81": 0.32, "H83": -0.02, "mean of all atoms": 0.03}, "gap_eV": {"r²SCAN+rVV10": 1.21, "HSE06-D3(BJ)": 1.58}, "dipole_e_Å": 0.28, "other_bonds_since_the_reactants": "H80–Si81 formed"}, {"state": "the path's end", "is": "a minimum", "energy_eV": -0.54, "lengths_Å": {"H77–H83": 0.74, "Si81–Si53": 2.35, "Si53–H77": 5.46, "Si81–H83": 6.04}, "bonded_neighbours_Å": {"Si53": "Si81 2.35, Ge46 2.38, Ge45 2.40, Ge50 2.45", "H77": "H83 0.74", "Si81": "H82 1.49, Si88 2.34, Si84 2.34, Si53 2.35", "H83": "H77 0.74"}, "loewdin_charges_e": {"Si53": 0.1, "H77": 0.02, "Si81": 0.09, "H83": 0.04, "mean of all atoms": 0.03}, "gap_eV": {"r²SCAN+rVV10": 1.67, "HSE06-D3(BJ)": 2.07}, "dipole_e_Å": 0.02}, {"state": "the surface after the step", "is": "a minimum", "lengths_Å": {"Si81–Si53": 2.35}, "bonded_neighbours_Å": {"Si53": "Si81 2.35, Ge46 2.39, Ge45 2.40, Ge50 2.46", "Si81": "H82 1.49, Si88 2.34, Si84 2.34, Si53 2.35"}, "loewdin_charges_e": {"Si53": 0.1, "Si81": 0.09, "mean of all atoms": 0.03}, "gap_eV": {"r²SCAN+rVV10": 1.67, "HSE06-D3(BJ)": 2.06}, "band_edges_from_the_vacuum_eV": {"r²SCAN+rVV10": {"highest_filled": -5.06, "lowest_empty": -3.38}, "HSE06-D3(BJ)": {"highest_filled": -5.27, "lowest_empty": -3.21}}, "dipole_e_Å": 0.02}]}], "other_sorts_that_were_searched": [{"sort": "exchange of its SiH₃ with the face's Si–H", "equation": "Si–H* + Si₃H₈ → Si–SiH₂(SiH₃)* + SiH₄", "outcome": "The potential ranked it behind those above, so DFT didn't follow it."}, {"sort": "a swap of its SiH₃ for the hydrogen of the face's Si–H", "equation": "Si–H* + Si₃H₈ → Si–SiH₃* + SiH₃(SiH₃)", "outcome": "The potential ranked it behind those above, so DFT didn't follow it."}, {"sort": "scission of its Si–SiH₃ bond", "equation": "Si₃H₈ → SiH₂(SiH₃)* + SiH₃*", "outcome": "The potential ranked it behind those above, so DFT didn't follow it."}], "rates": {"about": "Rates are by transition-state theory, from each named method's energies on r²SCAN+rVV10's structures, with a value for each temperature. The spread is the range of the methods' logarithms. rev-vdW-DF2 and optB88-vdW are close kin, so their agreement shows little. Gases are ideal, with their translation, rigid rotation, symmetry number and spin. Calculated vibrations are r²SCAN+rVV10's harmonic ones, of the whole molecule and of the surface's light atoms that it engages. A small imaginary one counts as real, and any under 50 cm⁻¹ is raised to that. Estimated vibrations come from a rule of ours, which turns a gas's rigid motions into soft vibrations and is fitted to calculated ones, so their prefactors are only typical ones. On 919 calculated states, most of them outside that fit, it misses the free energy's thermal part by 12% on average (about 13-fold in a rate at 280 °C), and by far more with bulky ligands, so it's shifted to match a like calculated state where there is one. Every site is taken to cover 0.2 nm², to match the calculated one, to ignore its neighbours and to trap each molecule that strikes it while it's empty. Desorption follows from that by detailed balance. “At once” marks a constant over kT/h, about 10¹³ s⁻¹, where this theory fails and no spread is given. A reaction's rate is how fast an unreacted site is converted for good, if that were its only reaction. A product can fall back until its by-product leaves, or until a further step uses it up, which is assumed to take a second. Only the time that a site spends unreacted is counted, so a rate can exceed that step's. The rate includes the wait for a molecule, so it can't exceed the collisions, and methods that all reach that limit may still differ on the barrier. Tunnelling, other conformers and a weakly bound molecule's free gliding are left out, so the spread isn't the whole error. These are single steps on an ideal face, and not rates of growth.", "celsius": [150, 250, 350, 450], "gas_pressure_Pa": 10, "log10_collisions_with_a_site_per_second": [4.4, 4.4, 4.3, 4.3], "the_whole_molecule": {"vibrations": "calculated", "entropy_of_adsorption_J_per_mol_K_at_250_C_and_1_bar": -168, "desorption": {"log10_rate_constant_per_second": {"r²SCAN+rVV10": [12.8, "at once", "at once", "at once"], "rev-vdW-DF2": [12.9, "at once", "at once", "at once"], "optB88-vdW": [11.1, 12.3, 13.0, "at once"], "HSE06-D3(BJ)": [10.0, 11.3, 12.2, 12.8], "ωB97M-V": [10.7, 11.9, 12.7, "at once"], "spread": [2.9, null, null, null]}}, "log10_share_of_sites_taken_if_it_did_not_react": {"r²SCAN+rVV10": [-8.4, -9.3, -9.8, -10.2], "rev-vdW-DF2": [-8.4, -9.3, -9.8, -10.2], "optB88-vdW": [-6.7, -7.9, -8.7, -9.2], "HSE06-D3(BJ)": [-5.5, -6.9, -7.9, -8.5], "ωB97M-V": [-6.3, -7.5, -8.4, -9.0], "spread": [2.9, 2.4, 1.9, 1.7]}}, "reactions": [{"equation": "Ge–H* + Si₃H₈ → Ge–SiH(SiH₃)₂* + H₂", "vibrations": "calculated", "over_its_transition_state_from_the_bound_molecule": {"log10_prefactor_per_second_at_250_C": 12.7, "arrhenius_activation_energy_eV_at_250_C": {"r²SCAN+rVV10": 1.9, "rev-vdW-DF2": 1.63, "optB88-vdW": 1.68, "HSE06-D3(BJ)": 1.85, "ωB97M-V": 2.21}, "log10_rate_constant_per_second": {"r²SCAN+rVV10": [-9.9, -5.6, -2.7, -0.6], "rev-vdW-DF2": [-6.7, -3.0, -0.5, 1.3], "optB88-vdW": [-7.4, -3.6, -0.9, 0.9], "HSE06-D3(BJ)": [-9.4, -5.2, -2.3, -0.2], "ωB97M-V": [-13.6, -8.6, -5.2, -2.7], "spread": [6.9, 5.6, 4.7, 4.0]}}, "log10_reverse_rate_constant_per_second": {"r²SCAN+rVV10": [-15.3, -10.5, -7.2, -4.9], "rev-vdW-DF2": [-12.8, -8.4, -5.5, -3.4], "optB88-vdW": [-13.3, -8.9, -5.9, -3.7], "HSE06-D3(BJ)": [-15.0, -10.2, -7.0, -4.7], "ωB97M-V": [-17.6, -12.3, -8.8, -6.3], "spread": [4.8, 3.9, 3.3, 2.9]}, "desorption_of_its_by_product": {"log10_prefactor_per_second_at_250_C": 12.2, "arrhenius_activation_energy_eV_at_250_C": {"HSE06-D3(BJ)": 0.0, "ωB97M-V": 0.01}, "log10_rate_constant_per_second": {"r²SCAN+rVV10": [12.6, 12.5, 12.4, 12.4], "rev-vdW-DF2": [12.5, 12.4, 12.4, 12.3], "optB88-vdW": [12.2, 12.2, 12.2, 12.2], "HSE06-D3(BJ)": [12.1, 12.2, 12.1, 12.1], "ωB97M-V": [12.1, 12.1, 12.1, 12.1], "spread": [0.5, 0.4, 0.3, 0.3]}}, "log10_chance_that_a_colliding_molecule_reacts_before_it_leaves": {"r²SCAN+rVV10": [-22.8, -19.3, -16.8, -15.1], "rev-vdW-DF2": [-19.5, -16.7, -14.6, -13.2], "optB88-vdW": [-18.5, -15.8, -13.9, -12.6], "HSE06-D3(BJ)": [-19.3, -16.5, -14.5, -13.0], "ωB97M-V": [-24.4, -20.5, -17.9, -16.0], "spread": [5.9, 4.7, 4.0, 3.4]}, "log10_rate_per_site_per_second_if_it_were_the_only_reaction": {"r²SCAN+rVV10": [-18.3, -14.9, -12.5, -10.7], "rev-vdW-DF2": [-15.1, -12.3, -10.3, -8.9], "optB88-vdW": [-14.1, -11.4, -9.6, -8.3], "HSE06-D3(BJ)": [-14.9, -12.1, -10.2, -8.7], "ωB97M-V": [-19.9, -16.2, -13.6, -11.7], "spread": [5.8, 4.8, 4.0, 3.4]}}, {"equation": "Ge–H* + Si₃H₈ → Ge–SiH₂(SiH₃)* + SiH₄", "vibrations": "calculated and estimated", "over_its_transition_state_from_the_bound_molecule": {"log10_prefactor_per_second_at_250_C": 12.5, "log10_rate_constant_per_second": {"r²SCAN+rVV10": [-11.6, -7.0, -3.9, -1.6], "rev-vdW-DF2": [-8.9, -4.9, -2.1, -0.1], "optB88-vdW": [-9.6, -5.4, -2.6, -0.5], "HSE06-D3(BJ)": [-11.1, -6.6, -3.5, -1.3], "ωB97M-V": [-15.2, -9.9, -6.3, -3.7], "spread": [6.3, 5.0, 4.2, 3.6]}}, "log10_rate_per_site_per_second_if_it_were_the_only_reaction": {"r²SCAN+rVV10": [-20.0, -16.3, -13.7, -11.8], "rev-vdW-DF2": [-17.4, -14.1, -11.9, -10.3], "optB88-vdW": [-16.4, -13.3, -11.2, -9.7], "HSE06-D3(BJ)": [-16.6, -13.5, -11.4, -9.8], "ωB97M-V": [-21.5, -17.5, -14.7, -12.7], "spread": [5.1, 4.2, 3.5, 3.0]}}, {"equation": "Si₃H₈ → SiH(SiH₃)₂* + H*, opening one of the face's Si–Ge bonds", "vibrations": "calculated and estimated", "over_its_transition_state_from_the_bound_molecule": {"log10_prefactor_per_second_at_250_C": 13.2, "log10_rate_constant_per_second": {"r²SCAN+rVV10": [-11.1, -6.4, -3.3, -1.0], "rev-vdW-DF2": [-8.8, -4.6, -1.7, 0.3], "optB88-vdW": [-9.0, -4.7, -1.9, 0.2], "HSE06-D3(BJ)": [-11.5, -6.8, -3.6, -1.3], "ωB97M-V": [-13.1, -8.1, -4.7, -2.2], "spread": [4.3, 3.5, 3.0, 2.5]}}, "log10_rate_per_site_per_second_if_it_were_the_only_reaction": {"r²SCAN+rVV10": [-19.5, -15.7, -13.1, -11.2], "rev-vdW-DF2": [-17.2, -13.9, -11.5, -10.1], "optB88-vdW": [-15.7, -12.6, -10.5, -9.2], "HSE06-D3(BJ)": [-17.1, -13.7, -11.4, -9.8], "ωB97M-V": [-19.4, -15.6, -13.0, -11.2], "spread": [3.8, 3.1, 2.6, 2.0]}}, {"equation": "Ge–H* + Si₃H₈ → Ge–SiH₃* + SiH₃(SiH₃)", "vibrations": "calculated and estimated", "over_its_transition_state_from_the_bound_molecule": {"log10_prefactor_per_second_at_250_C": 12.0, "log10_rate_constant_per_second": {"r²SCAN+rVV10": [-12.7, -8.0, -4.8, -2.5], "rev-vdW-DF2": [-11.8, -7.3, -4.2, -1.9], "optB88-vdW": [-12.9, -8.2, -4.9, -2.6], "HSE06-D3(BJ)": [-13.1, -8.3, -5.0, -2.7], "ωB97M-V": [-17.6, -11.9, -8.1, -5.3], "spread": [5.8, 4.6, 3.9, 3.4]}}, "log10_rate_per_site_per_second_if_it_were_the_only_reaction": {"r²SCAN+rVV10": [-21.1, -17.3, -14.6, -12.6], "rev-vdW-DF2": [-20.3, -16.6, -14.0, -12.1], "optB88-vdW": [-19.6, -16.1, -13.6, -11.8], "HSE06-D3(BJ)": [-18.6, -15.2, -12.9, -11.2], "ωB97M-V": [-23.9, -19.5, -16.4, -14.2], "spread": [5.3, 4.3, 3.5, 3.0]}}, {"equation": "Si–H* + Si₃H₈ → Si–SiH(SiH₃)₂* + H₂", "vibrations": "calculated and estimated", "over_its_transition_state_from_the_bound_molecule": {"log10_prefactor_per_second_at_250_C": 13.0, "log10_rate_constant_per_second": {"r²SCAN+rVV10": [-12.7, -7.8, -4.4, -2.0], "rev-vdW-DF2": [-9.3, -5.1, -2.2, -0.1], "optB88-vdW": [-10.0, -5.6, -2.6, -0.5], "HSE06-D3(BJ)": [-11.8, -7.1, -3.9, -1.5], "ωB97M-V": [-16.5, -10.8, -7.0, -4.2], "spread": [7.2, 5.7, 4.8, 4.1]}}, "log10_rate_per_site_per_second_if_it_were_the_only_reaction": {"r²SCAN+rVV10": [-21.1, -17.0, -14.3, -12.2], "rev-vdW-DF2": [-17.8, -14.3, -12.0, -10.3], "optB88-vdW": [-16.7, -13.5, -11.3, -9.7], "HSE06-D3(BJ)": [-17.4, -14.0, -11.7, -10.0], "ωB97M-V": [-22.8, -18.4, -15.4, -13.2], "spread": [6.1, 4.9, 4.1, 3.5]}}]}, "run_times": ["placing of the adsorbate's starts, by geometry alone: 3 s on 4 vCPUs (AMD EPYC).", "relaxations with a learned potential, and not DFT, 2 runs (91 atoms): 1 to 30 s each on one shared H100.", "anneals by molecular dynamics, and relaxations with a learned potential, and not DFT, 6 runs (83 to 91 atoms): 18 to 60 s each on one shared H100.", "search for poses with the learned potential PET-MAD-S 1.6.0 and D3 (91 atoms): 1,021 s on 16 vCPUs (AMD EPYC).", "r²SCAN+rVV10 relaxation, with the learned potential PET-MAD choosing the steps, 19 runs (80 to 91 atoms): 45 to 350 s each on 16 vCPUs (AMD EPYC, Intel Xeon).", "r²SCAN+rVV10 single point, with a search for lower electronic states, 32 runs (80 to 91 atoms): 87 to 368 s each on 16 vCPUs (AMD EPYC, Intel Xeon).", "r²SCAN+rVV10 relaxation of a molecule in the DFT code, with the learned potential PET-MAD choosing the steps, 5 runs (2 to 11 atoms): 16 to 39 s each on 8 vCPUs (AMD EPYC, Intel Xeon).", "r²SCAN+rVV10 single point of a molecule in the DFT code, with a search for lower electronic states, 5 runs (2 to 11 atoms): 17 to 48 s each on 8 vCPUs (AMD EPYC, Intel Xeon).", "search for the step's paths with the learned potential PET-MAD and D3(BJ), 8 runs (91 atoms): 1,548 to 5,686 s each on 16 vCPUs (AMD EPYC, Intel Xeon).", "first guesses at the step's saddles with the learned potential PET-MAD and D3(BJ), 8 runs (91 atoms): 158 to 473 s each on 16 vCPUs (AMD EPYC, Intel Xeon).", "searches for saddles and their ends with a learned potential, and not DFT, 24 runs (91 atoms): 15 to 347 s each on one shared H100.", "turning groups about their bonds, with no energies, 8 runs: 3 to 4 s each on 4 vCPUs (AMD EPYC).", "checks of the proposed structures with the learned potential PET-MAD and D3(BJ), 8 runs (91 atoms): 79 to 121 s each on 8 vCPUs (AMD EPYC).", "r²SCAN+rVV10 search for saddles and their ends in the DFT code, with the learned potential PET-MAD choosing the steps, 5 runs (91 atoms): 757 to 3,297 s each on 32 vCPUs (AMD EPYC, Intel Xeon).", "rev-vdW-DF2 single point of a molecule in the DFT code, with a search for lower electronic states, 5 runs (2 to 11 atoms): 10 to 45 s each on 8 vCPUs (AMD EPYC, Intel Xeon).", "optB88-vdW single point of a molecule in the DFT code, with a search for lower electronic states, 5 runs (2 to 11 atoms): 9 to 46 s each on 8 vCPUs (AMD EPYC, Intel Xeon).", "HSE06-D3(BJ) single point of a molecule in the DFT code, with a search for lower electronic states, 5 runs (2 to 11 atoms): 10 to 57 s each on 8 vCPUs (AMD EPYC, Intel Xeon).", "ωB97M-V single point of a molecule in the DFT code, with a search for lower electronic states, 5 runs (2 to 11 atoms): 24 to 262 s each on 8 vCPUs (AMD EPYC, Intel Xeon).", "rev-vdW-DF2 single point, with a search for lower electronic states, 2 runs (80 to 91 atoms): 55 to 99 s each on 16 vCPUs (AMD EPYC).", "optB88-vdW single point, with a search for lower electronic states, 2 runs (80 to 91 atoms): 49 to 81 s each on 16 vCPUs (AMD EPYC).", "HSE06-D3(BJ) single point, with a search for lower electronic states, 2 runs (80 to 91 atoms): 437 to 1,310 s each on 16 vCPUs (AMD EPYC, Intel Xeon).", "ωB97M-V single point, with a search for lower electronic states, 2 runs (80 to 91 atoms): 1,666 to 2,828 s each on 16 vCPUs (AMD EPYC, Intel Xeon).", "rev-vdW-DF2 single points on 3 structures in the DFT code, with a search for lower electronic states (91 atoms): 143 s on 16 vCPUs (AMD EPYC).", "optB88-vdW single points on 3 structures in the DFT code, with a search for lower electronic states (91 atoms): 212 s on 16 vCPUs (AMD EPYC).", "HSE06-D3(BJ) single points on 3 structures in the DFT code, with a search for lower electronic states (91 atoms): 1,856 s on 16 vCPUs (Intel Xeon).", "ωB97M-V single points on 3 structures in the DFT code, with a search for lower electronic states (91 atoms): 11,809 s on 16 vCPUs (Intel Xeon).", "rev-vdW-DF2 single points on 4 structures in the DFT code, with a search for lower electronic states, 4 runs (91 atoms): 266 to 524 s each on 16 vCPUs (AMD EPYC, Intel Xeon).", "optB88-vdW single points on 4 structures in the DFT code, with a search for lower electronic states, 4 runs (91 atoms): 327 to 1,017 s each on 16 vCPUs (AMD EPYC, Intel Xeon).", "HSE06-D3(BJ) single points on 4 structures in the DFT code, with a search for lower electronic states, 4 runs (91 atoms): 1,763 to 2,577 s each on 16 vCPUs (AMD EPYC, Intel Xeon).", "ωB97M-V single points on 4 structures in the DFT code, with a search for lower electronic states, 4 runs (91 atoms): 11,965 to 24,536 s each on 16 vCPUs (AMD EPYC, Intel Xeon).", "r²SCAN+rVV10 force constants by finite differences in the DFT code, 15 runs (80 to 91 atoms): 153 to 1,948 s each on 16 vCPUs (AMD EPYC, Intel Xeon).", "r²SCAN+rVV10 force constants by finite differences in the DFT code, 2 runs (2 to 11 atoms): 36 to 387 s each on 8 vCPUs (AMD EPYC, Intel Xeon)."]}